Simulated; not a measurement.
{"material": "A free film of tetragonal (P4₂/nmc) HfO2 with (101) faces, 5 layers of cations thick, at its crystal's own lattice, with 2 × (H2O taken up) on each face of the cell", "series": ["A free film of tetragonal (P4₂/nmc) HfO2 with (101) faces, 5 layers of cations thick, at its crystal's own lattice, with both faces ended alike. What changes is the ending.", "A free film of HfO2 with faces that come from the fluorite cube's {111}, 5 layers of cations thick, at its crystal's own lattice, with 2 × (H2O taken up) on each face of the cell. What changes is the phase and its face.", "A free film of tetragonal (P4₂/nmc) HfO2 with (101) faces, 5 layers of cations thick, at its crystal's own lattice, with n × (H2O taken up) on each face of the cell. What changes is the number n.", "A free film of a compound in the phase tetragonal (P4₂/nmc) with (101) faces, 5 layers of cations thick, at its crystal's own lattice, with 2 × (H2O taken up) on each face of the cell. What changes is the compound.", "A free film of tetragonal (P4₂/nmc) HfO2 with (101) faces, at its crystal's own lattice, with 2 × (H2O taken up) on each face of the cell. What changes is the thickness."], "method": "Plane-wave PAW DFT in VASP 6.6.1, with static nuclei and a 600 eV cutoff, on a neutral periodic film of Hf20O44H8 with 14 Å of vacuum and a dipole correction. It was cut from the crystal's r²SCAN+rVV10 structure (indexed on a cell of 3.565, 3.565 and 5.157 Å at 90.0°, 90.0° and 90.0°), with a face of 7.131 × 7.212 Å at 60.4°. Energies are on a 1×2 k-mesh that is shifted off Γ. Levels are on a 2×2 one with Γ, which can miss a band's edge, and so are HSE06's energies, as differences from r²SCAN+rVV10's. One-shot HSE06 is HSE06's energy and levels on r²SCAN+rVV10's orbitals, without self-consistency. There is no vibrational energy, substrate or electrode. The learned potential PET-MAD, with an electrostatic term of ours, relaxed 548 arrangements of a face on 1 cut of the crystal, with the inside held, and then 48 whole films. It also relaxed 19 starts made from the forms that like films take at another thickness or strain, in a smaller cell or in a like compound. With steps from PET-MAD, r²SCAN+rVV10 relaxed 9 structures, and this is the lowest that keeps the phase. The others ended +0.05, +0.09, -0.10, -0.10, +0.15, +0.16, +0.17 and -0.36 eV from it. No larger cell was searched, and no other phase unless this film or a like one fell into it. Every atom was free, with no symmetry. The other functionals' values are single points on that structure and on its crystal's. By our own marks, a film keeps its phase if at most a twentieth of its middle layers' bonds break, as few are new, and as vectors they lie within 0.3 Å of the crystal's on average, and keep 40% of the differences between their lengths. A bond that moves by over 1.2 Å counts as broken.", "known_errors": ["r²SCAN+rVV10's adsorption energies of water, with no vibrations, against 10 heats measured on oxides' powders: 39% off on average (our mark is 25%), and 10 are too large in size; the changes between them are 59% off (mark 50%), and 26 of 33 go the right way. This missed our marks.", "r²SCAN+rVV10's adsorption energies of water and ammonia, with no vibrations, against 6 from thermal desorption off single faces of TiO2 and MgO: 24% off on average (our mark is 25%), and 5 are too large in size; the changes between them are 40% off (mark 50%), and 6 of 6 go the right way. This met our marks.", "r²SCAN+rVV10's surface energies with water, against 7 measured on powders: 62% off on average (our mark is 25%), and 0 are too large in size; the changes between them are 92% off (mark 50%), and 13 of 17 go the right way. This missed our marks.", "The crystals' ionisation energies in HSE06, one-shot or self-consistent, against 9 from photoemission on oxides and GaN: 7% off on average (our mark is 10%), and 3 are too large in size; the changes between them are 71% off (mark 50%), and 24 of 27 go the right way. This missed our marks.", "A search with twice the effort, from another seed, found a lower form, by over 0.02 J/m², in 3 of 34 films with an ending or moved ions that keep their phase. The largest gain was 0.09 J/m², or 8% of their mean surface energy.", "The records give the forms so found, but a film with no such start may have missed as much.", "With hydrogen on the faces, the levels depend on which of several nearly tied arrangements is lowest. In 33 of our first 94 watered films with several forms, those within 0.1 eV of each other differed by over 0.5 eV in the vacuum's step, and by up to 1.9 eV, or 30% of an ionisation energy.", "In PBEsol, Quantum ESPRESSO's energies for each area differ from VASP's by 1.1% on average, in 82 of our bare films.", "On average over the 348 of our bare HfO2 films that had both, one-shot HSE06 differs from self-consistent HSE06 by 0.3% in the energy for each area, +0.05 eV (+0.6%) in the ionisation energy and +0.13 eV (+2.5%) in the gap.", "Another code, our DFT code, with its own PAW files, puts the polar, antipolar and tetragonal crystals' r²SCAN+rVV10 energies over the monoclinic's within 2.1 meV per cation of VASP's, and within 3.5%."], "doubts": ["Some of these results are doubtful; see the notes after them."], "thickness_at_the_crystal's_density_nm": 1.47, "r²SCAN+rVV10_phase": "Of the 64 bonds that its middle has as cut, it has broken 2, and it has made 0 new. As vectors they lie 0.12 Å from the crystal's, and have 100% of the differences between their lengths. The coordination there is 6.7. So it keeps its phase. It is only metastable, as another film that was found lies 0.36 eV a cell (18 meV per cation) lower in r²SCAN+rVV10, at the same lattice. Of the 64 bonds that that one's middle has as cut, it has broken 8, and it has made 0 new. As vectors they lie 0.45 Å from the crystal's, and have 127% of the differences between their lengths. The coordination there is 6.5. So it has left its phase, as it was cut. Of the compound's crystals that we calculated, each turned and strained to fit, the nearest to its middle is polar orthorhombic (Pca2₁), with the atoms a root-mean-square 0.10 Å off, and the next is rhombohedral (R3), at 0.25 Å.", "energies": {"about": "The film's energy over that of its crystal and the gases, for the area of its two faces, so it's their mean. The cell takes up 4 H2O, as free molecules at 0 K.", "surface_energy_J_per_m2": {"r²SCAN+rVV10": 0.407, "r²SCAN": 0.252, "PBEsol": 0.188, "LDA": 0.129, "one-shot HSE06": 0.231, "spread_as_percent_of_the_main_value": 68}, "the_compound's_usual_phase": "monoclinic (P2₁/c)", "the_film's_energy_over_that_phase's_crystal_and_the_gases_meV_per_cation": {"r²SCAN+rVV10": 241.4, "r²SCAN": 217.7, "PBEsol": 187.3, "LDA": 150.6, "one-shot HSE06": 220.0}, "its_own_crystal's_part_of_that_meV_per_cation": {"r²SCAN+rVV10": 127.8, "r²SCAN": 147.5, "PBEsol": 134.8, "LDA": 114.6, "one-shot HSE06": 155.5}, "coverage": "4.47 × (H2O taken up) per nm²", "energy_of_the_change_from_the_bare_film_eV": {"for": "each (H2O taken up)", "r²SCAN+rVV10": -1.604, "r²SCAN": -1.484, "PBEsol": -1.47, "LDA": -1.881, "one-shot HSE06": -1.355, "methods_agree_on_the_sign": "yes"}}, "r²SCAN+rVV10_stress": {"about": "The film's stress beyond its crystal's, as the mean of its two faces. It's positive where a face would shrink, and x is along the cell's first axis.", "surface_stress_N_per_m": {"xx": -0.15, "yy": -1.0, "xy": 0.92}}, "levels_eV": {"the_top's_vacuum_over_the_bottom's": {"r²SCAN+rVV10": -0.01, "r²SCAN": -0.01, "PBEsol": -0.01, "LDA": -0.01}, "about_the_edges": "Against the vacuum beside each face. The film's own edges are its last filled and first empty levels, wherever in the film they lie. The crystal's edges are those of the bulk, placed by the mean potential at the middle layers' cations, so they leave out surface states and confinement.", "the_film's_own_edges": {"r²SCAN+rVV10": {"top": {"ionisation_energy": 6.92, "electron_affinity": 2.08}, "bottom": {"ionisation_energy": 6.93, "electron_affinity": 2.09}, "gap": 4.84}, "one-shot HSE06": {"top": {"ionisation_energy": 7.69, "electron_affinity": 1.59}, "bottom": {"ionisation_energy": 7.7, "electron_affinity": 1.6}, "gap": 6.1}}, "the_crystal's_edges": {"r²SCAN+rVV10": {"top": {"ionisation_energy": 7.37, "electron_affinity": 2.19}, "bottom": {"ionisation_energy": 7.38, "electron_affinity": 2.2}, "gap": 5.18}, "one-shot HSE06": {"top": {"ionisation_energy": 8.08, "electron_affinity": 1.73}, "bottom": {"ionisation_energy": 8.09, "electron_affinity": 1.74}, "gap": 6.35}}, "change_in_the_crystal's_ionisation_energy_from_the_bare_film_as_the_faces'_mean": {"r²SCAN+rVV10": -0.3, "one-shot HSE06": -0.3, "methods_agree_on_the_sign": "yes"}, "a_triplet's_energy_over_this_state_in_r²SCAN+rVV10": "about 5.4. "}, "r²SCAN+rVV10_structure": {"about": "Coordinations are Hoppe's effective ones, with their weighted bond lengths. An anion's charge is Bader's, with its hydrogens'. A face's anions are those down to 1.2 Å under its outer layer of cations.", "space_group_within_0.05_A": "P-1", "its_cut_leaves_two_like_faces": true, "the_crystal": {"coordination": 6.8, "bond_A": 2.143, "bader_charge_e": 2.68, "anions": ["8 O on 4 cations at 2.21 Å, -1.34 e"]}, "layers_of_cations_from_the_top": {"coordination": [6.3, 6.5, 6.7, 6.5, 6.3], "bond_A": [2.113, 2.125, 2.14, 2.125, 2.113], "bader_charge_e": [2.66, 2.67, 2.67, 2.67, 2.66]}, "spacings_between_them_A": [2.946, 2.936, 2.936, 2.947], "their_changes_from_the_crystal's_percent": [0.5, 0.1, 0.1, 0.5], "each_face's_anions_and_any_foreign_ones_inside": {"top": ["3 O on 3 cations at 2.09 Å, -1.31 e", "3 O on 4 cations at 2.21 Å, -1.35 e", "2 OH on 1 cation at 2.04 Å, -0.65 e", "2 OH on 2 cations at 2.12 Å, -0.68 e"], "bottom": ["4 O on 3 cations at 2.11 Å, -1.32 e", "2 O on 4 cations at 2.18 Å, -1.34 e", "2 OH on 1 cation at 2.04 Å, -0.65 e", "2 OH on 2 cations at 2.12 Å, -0.68 e"]}, "cell_A": [[7.131, 0.0, 0.0], [3.565, 6.269, 0.0], [0.0, 0.0, 31.2]], "fractional_positions": {"H": "0.3330 0.3966 0.7754; 0.7690 0.5457 0.7675; 0.4632 0.6168 0.7432; 0.4374 0.1146 0.7382; 0.9894 0.5339 0.2618; 0.9635 0.0315 0.2568; 0.6578 0.1024 0.2326; 0.0937 0.2519 0.2246", "O": "0.7128 0.4706 0.7513; 0.3022 0.3369 0.7508; 0.3233 0.6899 0.7270; 0.5144 0.9819 0.7188; 0.9706 0.0795 0.7076; 0.9278 0.6318 0.7051; 0.5914 0.3017 0.6770; 0.1534 0.2615 0.6709; 0.5870 0.6946 0.6592; 0.1291 0.7572 0.6571; 0.7251 0.9650 0.6274; 0.8307 0.3620 0.6164; 0.2714 0.9561 0.6161; 0.3082 0.4039 0.6133; 0.9400 0.6216 0.5774; 0.4636 0.6004 0.5741; 0.9478 0.0367 0.5660; 0.4795 0.0566 0.5655; 0.1075 0.2780 0.5296; 0.6098 0.2766 0.5269; 0.1545 0.7018 0.5191; 0.6421 0.7180 0.5189; 0.7843 0.9305 0.4811; 0.2719 0.9470 0.4809; 0.8169 0.3719 0.4732; 0.3196 0.3706 0.4704; 0.9473 0.5918 0.4345; 0.4792 0.6123 0.4341; 0.9627 0.0482 0.4260; 0.4865 0.0271 0.4226; 0.1182 0.2446 0.3867; 0.1555 0.6924 0.3840; 0.5958 0.2870 0.3836; 0.7020 0.6832 0.3726; 0.2976 0.8913 0.3429; 0.8397 0.9539 0.3409; 0.2733 0.3869 0.3291; 0.8354 0.3467 0.3229; 0.4990 0.0166 0.2949; 0.4560 0.5690 0.2924; 0.9123 0.6666 0.2812; 0.1034 0.9585 0.2730; 0.1247 0.3115 0.2492; 0.7140 0.1777 0.2487", "Hf": "0.2646 0.4699 0.6911; 0.8204 0.4103 0.6899; 0.7953 0.9448 0.6893; 0.2873 0.9282 0.6839; 0.6219 0.7579 0.5962; 0.1368 0.2630 0.5948; 0.6314 0.2502 0.5939; 0.1468 0.7418 0.5915; 0.9548 0.0758 0.5010; 0.4663 0.0729 0.5000; 0.9600 0.5758 0.5000; 0.4717 0.5726 0.4990; 0.2795 0.9069 0.4085; 0.7951 0.3985 0.4062; 0.2898 0.3854 0.4052; 0.8047 0.8905 0.4038; 0.1394 0.7203 0.3161; 0.6315 0.7036 0.3107; 0.6063 0.2381 0.3101; 0.1621 0.1785 0.3088"}}, "notes_on_the_results": {"doubts": ["The bare film that its change counts from is only metastable, 0.09 J/m² over one that has left the phase, in r²SCAN+rVV10.", "No barrier towards the lower film was calculated, so this one may only rest on a shoulder on the way there."]}, "run_times": ["a crystal's r²SCAN+rVV10 relaxation in VASP, with steps from PET-MAD, 6 runs (12 atoms): 264 to 519 s each on 8 vCPUs (AMD EPYC).", "a search of the faces with the learned potential PET-MAD, 5 runs (60 to 72 atoms): 212 to 749 s each on 16 vCPUs (AMD EPYC).", "a film's r²SCAN+rVV10 relaxation in VASP, with steps from PET-MAD, 15 runs (60 to 72 atoms): 500 to 2,287 s each on 16 vCPUs (AMD EPYC, Intel Xeon).", "relaxations with the learned potential PET-MAD, 4 runs (60 to 72 atoms): 65 to 397 s each on 8 vCPUs (AMD EPYC, Intel Xeon).", "a film's single points in VASP, in r²SCAN+rVV10, r²SCAN, PBEsol and the LDA, with Bader's charges by critic2, 2 runs (60 to 72 atoms): 1,176 to 1,478 s each on 16 vCPUs (AMD EPYC).", "a film's r²SCAN+rVV10 single point in VASP, as a triplet (72 atoms): 2,539 s on 16 vCPUs (AMD EPYC).", "a film's one-shot HSE06 single point in VASP, after one in r²SCAN+rVV10 (72 atoms): 1,353 s on 32 vCPUs (AMD EPYC).", "a crystal's single points in VASP, in r²SCAN+rVV10, r²SCAN, PBEsol and the LDA, with Bader's charges by critic2, 2 runs (12 atoms): 244 to 288 s each on 8 vCPUs (AMD EPYC).", "a crystal's one-shot HSE06 single point in VASP, after one in r²SCAN+rVV10, 3 runs (12 atoms): 135 to 234 s each on 8 vCPUs (AMD EPYC).", "a crystal's r²SCAN+rVV10 relaxation in VASP, with steps from PET-MAD, 3 runs (12 to 24 atoms): 415 to 482 s each on 16 vCPUs (AMD EPYC).", "a crystal's single points in VASP, in r²SCAN+rVV10, r²SCAN, PBEsol and the LDA, with Bader's charges by critic2 (12 atoms): 176 s on 16 vCPUs (AMD EPYC).", "a film's one-shot HSE06 single point in VASP, after one in r²SCAN+rVV10 (60 atoms): 1,180 s on 16 vCPUs (AMD EPYC).", "a molecule's r²SCAN+rVV10 relaxation in VASP, and its single points in the other functionals (3 atoms): 457 s on 16 vCPUs (AMD EPYC)."]}